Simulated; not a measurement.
{"formula": "Y4CuTeSe2", "space_group": "P2/m", "property": "optical response and colour of a metal", "method": {"name": "r²SCAN+rVV10", "program": "dft", "known_error": "In our tests on 21 metals, its reflectance near 633 nm missed the measured one by 4 percentage points in the median, but by 19 to 28 in copper, TiN and AuAl₂, and in an earlier test by 38 in VN."}, "notes": ["The spectrum is that of independent particles, without local fields or spin–orbit coupling. The free electrons' damping isn't calculated, but taken as 0.1 eV. The transitions between bands are smeared by 0.1 eV, and their lifetimes, which would smooth peaks and dips, are left out.", "A reflectance is a flat surface's at normal incidence, and the colour is that of its mirror reflection in daylight. They and ε are means over polarisations. The film is free-standing and has that mean ε, and the sunlight is AM1.5G. The sphere is far smaller than the wavelength, and a value for a range is a mean over photon energy. The dip is the lowest clear local minimum from 390 to 750 nm, and its place is only rough.", "The lowest plasmon is taken as the first energy at which ε₁ rises through zero with an ε₂ under 2, or under 5 if that zero is sharp. The strongest peak of energy loss can lie far higher. Over 8 eV ε₁ often grazes zero, so the plasmon can be many eV wide, and another zero could have counted. Its energy hasn't been tested against measurement."], "structure": {"cell": {"a": 7.211, "b": 4.027, "c": 7.254, "beta": 108.19}, "sites": [["Y", "2m", 0.2293, 0, 0.7429], ["Y", "2n", 0.2303, 0.5, 0.2425], ["Cu", "1a", 0, 0, 0], ["Te", "1e", 0.5, 0.5, 0], ["Se", "1f", 0, 0.5, 0.5], ["Se", "1g", 0.5, 0, 0.5]], "relaxed_in": "r²SCAN+rVV10", "starting_structure": "a calculated one from the Alexandria database"}, "values": {"unscreened_plasma_energy_of_free_electrons_eV": 2.92, "least_unscreened_plasma_energy_over_polarisations_eV": 2.48, "polarisation_of_plasmon_and_onset": "in the direction in which the crystal conducts best", "lowest_plasmon_eV": 15.54, "interband_onset_eV": null, "reflectance_percent": {"450 nm": 24, "550 nm": 30, "633 nm": 39, "650 nm": 40}, "permittivity_at_633_nm": {"ε1": -0.4, "ε2": 7.2}, "dip_in_reflectance": {"wavelength_nm": 460, "reflectance_percent": 24}, "interband_ε2": {"0.5 eV": 35, "0.75 eV": 32, "1 eV": 24, "1.25 eV": 15, "1.5 eV": 11, "2 eV": 7.0, "3 eV": 5.6, "5 eV": 7.3}, "plasmonic_quality_−ε1/ε2_at_633_nm": 0.06, "colour_CIELAB": {"L*": 63, "a*": 8, "b*": 11, "C*": 13}, "sunlight_absorbed_by_an_opaque_piece_percent": 54, "daylight_through_a_10_nm_film_percent": 56, "width_of_hyperbolic_range_eV": 0.0, "absorption_of_a_small_sphere_in_water_um2_per_um3": {"400 to 700 nm": 24, "700 to 1350 nm": 11}, "mean_interband_ε2_from_800_to_2500_nm": 23}, "ground_state": {"method": "r²SCAN+rVV10", "program": "dft", "energy_above_hull_meV_per_atom": 67, "magnetic_order": "none"}, "notes_on_the_results": {"notes": ["The free electrons' plasma energy is 2.92 eV (3.2 nearly perpendicular to the bc plane, 3.0 along b and 2.5 at 10° from c). The plasmon is given for light polarised in the direction in which the crystal conducts best. That polarisation's ε₁ first rises through zero at 1.92 eV, but with an ε₂ of 7.5 that is too damped to count as a plasmon. The lowest zero that is sharp, or has little loss, is the plasmon at 15.54 eV.", "Up to 8 eV, the mean ε₂ of the transitions between bands has a local peak of 7.9 at 5.4 eV. For light polarised in the direction in which the crystal conducts best, the ε₂ of the transitions between bands is already over 1 at 0.3 eV, the lowest energy that is looked at, so no onset is given. A clear window, in which it stays under 1 just above the plasmon, is looked for only where the plasmon lies under 5 eV.", "At 633 nm, by axis, ε is −1.6 + 5.4i along b, −0.34 + 7.6i at 15° from a and 0.78 + 8.5i at 33° from c. Depending on the polarisation, the reflectance runs from 38 to 40%, a contrast of 2 points.", "Between 0.5 and 5 eV, a small sphere of it in water absorbs with its most prominent peak at 2.18 eV, where its cross-section for each volume is 28 μm² per μm³ and ε is 0.09 + 4.5i for the polarisation that absorbs most. By 5 eV that cross-section has risen further, to 34. The sphere's plasmon needs ε₁ near −3.5 and a small ε₂.", "From 1.76 eV to 2.28 eV, ε₁ is negative for one polarisation and positive for another, and that is the widest of several such stretches. But to count as hyperbolic it has to be larger in size than ε₂ in both, and no such range is 0.05 eV wide. Within that stretch it comes nearest at 1.96 eV, where ε is −1.6 + 5.4i along b and 0.78 + 8.5i at 33° from c."]}, "run_times": {"this_property": ["r²SCAN+rVV10 single point with independent-particle optics (8 atoms, 300 k-points, 150-point k-mesh for the optics, 132 bands, k·p interpolation between the k-points): 29 s on 16 vCPUs (AMD EPYC)."]}}